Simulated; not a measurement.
{"title": "First ligand exchange, on hydroxylated wurtzite ZnO(0001), with 5.6 bridging OH per nm²: SiH₃(NiPr₂) binds at O–H and loses NiPr₂ as HNiPr₂", "sort": "first ligand exchange", "process": "Steps of this sort occur in a precursor's half-cycle of atomic layer deposition. These molecules and this surface are one of many combinations that were calculated for comparison, and need not be a working process.", "equation": "O–H* + SiH₃(NiPr₂) → O–SiH₃* + HNiPr₂", "notation": "A star marks what is bound to the surface. NiPr₂ is diisopropylamido.", "surface": "hydroxylated wurtzite ZnO(0001), with 5.6 bridging OH per nm²", "molecules": ["SiH₃(NiPr₂), (diisopropylamino)silane (DIPAS)", "HNiPr₂, diisopropylamine"], "series": [{"series": "on several surfaces: SiH₃(NiPr₂) binds at X–H and loses NiPr₂ as HNiPr₂", "what_changes": "the surface", "here": "hydroxylated wurtzite ZnO(0001), with 5.6 bridging OH per nm²"}], "method": {"slab": "The slab was cut from the bulk crystal, with 4 bilayers, of which the lowest 2 are held. It has one OH for every two top Zn, at places that were sought with the learned potential PET-MAD and ranked in r²SCAN+rVV10. Its back has H on half of the O, which fills its bands. The cell has r²SCAN+rVV10's own lattice constants. The slab is undoped, so the field of the crystal's spontaneous polarisation isn't screened by carriers. For this record DFT relaxed all but the 54 held atoms of the slab's 114 (Zn₄₈H₁₂O₅₄), in a periodic cell of 11.17 by 11.17 Å at 120° (1.08 nm²) that is 30 Å high.", "dft": "Plane-wave PAW DFT in our DFT code, with a cutoff of 540 eV (around which the plane waves fade out), the Γ point alone, Gaussian smearing of 0.01 eV and a dipole correction. Each gas is one molecule in a box, at the same cutoff. Structures were converged on r²SCAN+rVV10's own forces, to 0.03 eV/Å unless a doubt says otherwise, by our optimiser, in which a learned potential only chooses the next point. Each energy is then a single point with a search for lower electronic states, magnetic ones included. The values in HSE06-D3(BJ), rev-vdW-DF2 and RPBE are such single points on r²SCAN+rVV10's structures, and not those methods' own minima or saddles. RPBE has no dispersion term, so can put a state that dispersion binds, as it does a large adsorbed molecule, far too high.", "search": "Paths were searched with the potential PET-MAD (PET-MAD-S 1.6, learned from r²SCAN without spin), with D3(BJ) added. From 4 choices of reacting atoms it relaxed 294 poses with the bonds half made, tried to climb from 36 of them to saddles, and drove the bonds from 20 other starts, and found 35 paths, repeats included. The choices were of these sorts: at an OH bonded to three Zn, with that group's own hydrogen; at an OH bonded to three Zn, with the proton of a neighbour, an OH bonded to three Zn; at an O atom bonded to four Zn, with the proton of a neighbour, an OH bonded to three Zn. A second learned potential made 163 further searches for saddles and relaxed 200 poses of the adsorbed gas. 7 of the lowest paths were then tried in DFT. The record gives one that runs downhill from the gas if there is one, and otherwise the lowest, preferring those without side reactions. Each saddle has a negative curvature in DFT, and was followed down on both sides. A lower path, or another reaction altogether, may exist. Any barrier between the gas and the path's start wasn't searched for in DFT.", "zero_point_terms": "They are harmonic, from the vibrations of 18 atoms at and around the reacting bonds, with all the others held. Each is for r²SCAN+rVV10's own states, and needn't suit a method whose value is between others. None is given for a value whose free molecule isn't wholly among those atoms. ", "warnings": "The optimiser's points go through the program's interface for dynamics, which can warn of a trajectory's energy whenever the search jumps to an unrelated structure. A real change of electronic state at a given structure shows against its single point, and is then listed as a doubt."}, "known_errors": ["This sort of step missed our check against measurements. Against 4 measured apparent activation energies, of silanes with silica's OH and of water with Al–CH₃, with zero-point terms added, r²SCAN+rVV10 was off by 0.27 eV on average (31% of their mean size), and too low in 2. On the same structures the error was 0.26 eV (30%) in HSE06-D3(BJ), 0.28 eV (33%) in rev-vdW-DF2, 0.48 eV (56%) in RPBE. Of 5 differences over 0.3 eV between those cases, r²SCAN+rVV10 had the right sign in 3, and was off by 0.45 eV (55%) on average. One reference was measured in supercritical CO₂, and one is our slope through two measured rates. No barrier of a metal precursor, or on a nitride, was checked. As a rough test of energies, one molecule's ligand exchanges in r²SCAN+rVV10 released this share of a whole cycle's measured heat, which includes the film's condensation: 72% for Al₂O₃.", "In 97 random steps of this kind, searched with one potential, a second search with twice the tries found a path more than 0.1 eV lower, or one with no barrier, in 16, where barriers averaged 0.9 eV. Three slower ones hadn't ended, and neither search can find a mechanism that wasn't among its routes.", "On our structures, mostly of non-metals, VASP's single points repeated 133 of r²SCAN+rVV10's barriers to 0.008 eV on average (1% of their mean size), and 159 reaction energies to 0.012 eV (1%). A finer k-mesh moved such values by under 0.01 eV on average (under 1%), and by 0.17 eV at most.", "Energies are electronic ones, extrapolated to no smearing, with no zero-point, thermal or entropy terms and no spin–orbit coupling. They hold for this slab and coverage, and the slab's size wasn't varied for this case."], "doubts": ["Some of these results are doubtful; see the notes after them."], "reacting_bonds": {"site_and_mechanism": "at an OH bonded to three Zn, with the proton of a neighbour, an OH bonded to three Zn", "bonds_to_form": ["H109–N122", "Si115–O106"], "bonds_to_break": ["O103–H109"], "bonds_free_to_break_or_stay": ["Si115–N122"]}, "outcome": "One saddle was found on the path. The path's largest rise is from the adsorbed complex to the products apart.", "values": [{"quantity": "barrier", "definition": "The energy of the saddle less that of the adsorbed complex. The path itself starts 0.23 eV above the latter, and no barrier between those two was calculated.", "eV": {"r²SCAN+rVV10": 0.3, "HSE06-D3(BJ)": 0.32, "rev-vdW-DF2": 0.15, "RPBE": 0.48}, "agreement": "The slab's 3 methods with dispersion span 0.17 eV, or 57% of r²SCAN+rVV10's value.", "zero_point_term_to_add_eV": {"r²SCAN+rVV10": -0.05}}, {"quantity": "saddle's energy from the gas", "definition": "The energy of the saddle less that of the reactants apart. It's negative where the saddle lies below the gas's level.", "eV": {"r²SCAN+rVV10": -1.15, "HSE06-D3(BJ)": -1.26, "rev-vdW-DF2": -1.04, "RPBE": 0.44}, "agreement": "The slab's 3 methods with dispersion agree on the sign, and span 0.22 eV, or 19% of r²SCAN+rVV10's value. RPBE, without dispersion, has the opposite sign to r²SCAN+rVV10."}, {"quantity": "reverse barrier", "definition": "The energy of the saddle less that of the path's end.", "eV": {"r²SCAN+rVV10": 0.05, "HSE06-D3(BJ)": 0.04, "rev-vdW-DF2": 0.08, "RPBE": 0.13}, "agreement": "The slab's 3 methods with dispersion span 0.04 eV.", "zero_point_term_to_add_eV": {"r²SCAN+rVV10": -0.12}}, {"quantity": "largest rise", "definition": "Each method's own largest rise from one state to a later one, between the reactants and the products, among the states that it calculated. In r²SCAN+rVV10 it's from the adsorbed complex to the products apart.", "eV": {"r²SCAN+rVV10": 1.35, "HSE06-D3(BJ)": 1.44, "rev-vdW-DF2": 1.05, "RPBE": 0.48}, "agreement": "The slab's 3 methods with dispersion span 0.39 eV, or 29% of r²SCAN+rVV10's value."}, {"quantity": "adsorption energy", "definition": "The energy of the adsorbed complex less that of the reactants apart. It's negative where the gas binds. In that state O106–Si115 formed already, though none of the step's bonds has parted. The value includes a change of the surface's own, in which Zn102–O106 and O106–H112 parted. Only places near the reacting sites were searched.", "eV": {"r²SCAN+rVV10": -1.44, "HSE06-D3(BJ)": -1.58, "rev-vdW-DF2": -1.18, "RPBE": -0.03}, "agreement": "The slab's 3 methods with dispersion agree on the sign, and span 0.40 eV, or 28% of r²SCAN+rVV10's value."}, {"quantity": "reaction energy", "definition": "The energy of the products apart less that of the reactants apart. It's negative where the step releases energy. The surface after was relaxed from this path's end, and may not be in its lowest form.", "eV": {"r²SCAN+rVV10": -0.09, "HSE06-D3(BJ)": -0.13, "rev-vdW-DF2": -0.14, "RPBE": -0.03}, "agreement": "The slab's 3 methods with dispersion agree on the sign, and span 0.05 eV."}, {"quantity": "reaction energy to the lowest product found", "definition": "The same equation's energy, to the lowest product of a separate search over sites and conformers, which a learned potential proposed and DFT relaxed. No path to that product was calculated. This case's series take this value. Its route or site, before it relaxed: at an OH bonded to three Zn, with that group's own hydrogen. In it O106 is bonded to Si115, Zn102 and Zn92; Si115 is bonded to H116, H117, H118 and O106.", "eV": {"r²SCAN+rVV10": -0.97, "HSE06-D3(BJ)": -1.03, "rev-vdW-DF2": -0.89, "RPBE": -0.84}, "agreement": "The slab's 3 methods with dispersion agree on the sign, and span 0.14 eV, or 14% of r²SCAN+rVV10's value. RPBE, without dispersion, has the same sign as r²SCAN+rVV10."}, {"quantity": "reaction energy before anything leaves", "definition": "The energy of the path's end less that of the reactants apart.", "eV": {"r²SCAN+rVV10": -1.2, "HSE06-D3(BJ)": -1.3, "rev-vdW-DF2": -1.12, "RPBE": 0.31}, "agreement": "The slab's 3 methods with dispersion agree on the sign, and span 0.18 eV, or 15% of r²SCAN+rVV10's value. RPBE, without dispersion, has the opposite sign to r²SCAN+rVV10."}, {"quantity": "desorption energy of what leaves", "definition": "The energy of the products apart less that of the path's end. It includes the surface's relaxation afterwards, and no barrier to it was searched for.", "eV": {"r²SCAN+rVV10": 1.11, "HSE06-D3(BJ)": 1.16, "rev-vdW-DF2": 0.98, "RPBE": -0.35}, "agreement": "The slab's 3 methods with dispersion agree on the sign, and span 0.18 eV, or 16% of r²SCAN+rVV10's value. RPBE, without dispersion, has the opposite sign to r²SCAN+rVV10."}], "rate_constants": {"about": "log₁₀ of rates in s⁻¹ over one saddle at one site, by harmonic transition-state theory. Each takes its method's energies, and r²SCAN+rVV10's quantum vibrations of the atoms that the zero-point terms cover, with those under 50 cm⁻¹ raised to that. The spread is that of the methods with dispersion. It isn't the whole error, since tunnelling, other paths, anharmonic motion and the other atoms' entropy are left out. None is given where a barrier is too low for the theory, or from a molecule that the method binds by under 3kT. They haven't been checked against measurements, and aren't rates of growth or etching.", "tables": [{"of": "From the adsorbed complex over the saddle. The molecule can desorb instead, so this doesn't rank gases by how readily they react. The products lie above this saddle, so the whole step can be far slower. ", "rates": [{"celsius": 100, "log10_per_second": {"r²SCAN+rVV10": 9.3, "HSE06-D3(BJ)": 9.0, "rev-vdW-DF2": 11.3, "RPBE": null}, "spread_in_decades": 2.3}, {"celsius": 200, "log10_per_second": {"r²SCAN+rVV10": 10.1, "HSE06-D3(BJ)": 9.8, "rev-vdW-DF2": 11.6, "RPBE": null}, "spread_in_decades": 1.8}, {"celsius": 300, "log10_per_second": {"r²SCAN+rVV10": 10.5, "HSE06-D3(BJ)": 10.3, "rev-vdW-DF2": 11.8, "RPBE": null}, "spread_in_decades": 1.5}, {"celsius": 400, "log10_per_second": {"r²SCAN+rVV10": 10.9, "HSE06-D3(BJ)": 10.7, "rev-vdW-DF2": 12.0, "RPBE": null}, "spread_in_decades": 1.3}]}]}, "states": {"about": "All of these are r²SCAN+rVV10's, unless a key names another method. An atom's number is its place in the cell, and a bonded neighbour is any atom within about 1.3 times the sum of the covalent radii, which at a saddle can be a mere contact. Energies count from the surface before the step, with any arriving gas far away. An imaginary wavenumber is from DFT's curvature along a direction that the optimiser's model gave, so its size is a lower limit. Stiff vibrations are the harmonic ones above 1300 cm⁻¹, of the atoms around the reacting bonds alone. A slab's gap and edges are those of the whole thin slab at its k-points, surface states and underside included, so they aren't the material's own. Where a molecule has no bound empty level, its LUMO is a state of its box. The dipole is the whole cell's, and is positive where its positive end is on top.", "in_order": [{"state": "the surface before the step", "is": "a minimum", "lengths_Å": {"O103–H109": 0.96}, "stiff_vibrations_per_cm": [3829, 3830], "bonded_neighbours_Å": {"O103": "H109 0.96, Zn97 2.09, Zn92 2.20, Zn95 2.20", "O106": "H112 0.96, Zn102 2.09, Zn92 2.20, Zn94 2.21", "H109": "O103 0.96"}, "bader_charges_e": {"O103": -1.25, "O106": -1.25, "H109": 0.54}, "gap_eV": {"r²SCAN+rVV10": 1.57, "HSE06-D3(BJ)": 2.86}, "band_edges_from_the_vacuum_eV": {"r²SCAN+rVV10": {"highest_filled": -4.23, "lowest_empty": -2.67}, "HSE06-D3(BJ)": {"highest_filled": -4.99, "lowest_empty": -2.13}}, "dipole_e_Å": 0.35}, {"state": "the arriving gas", "is": "a molecule of SiC₆H₁₇N", "lengths_Å": {"Si115–N122": 1.72}, "stiff_vibrations_per_cm": [1375, 1408, 2146, 2210, 2216, 3000, 3030], "bonded_neighbours_Å": {"Si115": "H117 1.48, H118 1.48, H116 1.49, N122 1.72", "N122": "C120 1.47, C123 1.47, Si115 1.72"}, "bader_charges_e": {"Si115": 2.9, "N122": -1.54}, "homo_lumo_gap_eV": {"r²SCAN+rVV10": 4.97, "HSE06-D3(BJ)": 5.33}}, {"state": "the adsorbed complex", "is": "a minimum off the path, the lowest that was found with the gas whole, which may lie at another site", "energy_eV": -1.44, "lengths_Å": {"Si115–N122": 1.75, "Si115–O106": 1.65, "H118–Zn102": 1.72}, "bonded_neighbours_Å": {"Zn102": "H118 1.72, O84 1.95, O85 1.95, O90 1.96", "O106": "Si115 1.65, Zn94 1.95", "Si115": "H116 1.52, H117 1.66, H118 1.67, O106 1.65, N122 1.75", "H118": "Si115 1.67, Zn102 1.72", "N122": "C120 1.47, C123 1.47, Si115 1.75"}, "bader_charges_e": {"Zn102": 1.19, "O106": -1.51, "Si115": 3.01, "H118": -0.62, "N122": -1.48, "sum over the atoms from the gas": 0.26}, "gap_eV": {"r²SCAN+rVV10": 1.37, "HSE06-D3(BJ)": 2.43}, "dipole_e_Å": -0.18, "other_bonds_since_the_reactants": "Zn92–H117, Zn102–H118 and O105–H112 formed, and Zn91–O105, Zn92–O106, Zn94–O105, Zn102–O106 and O106–H112 parted"}, {"state": "the path's start", "is": "a minimum", "energy_eV": -1.21, "lengths_Å": {"H109–N122": 1.65, "Si115–O106": 1.79, "O103–H109": 1.02, "Si115–N122": 1.89}, "other_bonds_since_the_reactants": "Zn102–H118 formed, and Zn91–O105, Zn92–O106, Zn94–O105, Zn96–O108 and Zn102–O106 parted"}, {"state": "the saddle", "is": "a saddle", "energy_eV": -1.15, "lengths_Å": {"H109–N122": 1.28, "Si115–O106": 1.76, "O103–H109": 1.22, "Si115–N122": 1.97}, "angles_deg": {"O103–H109–N122": 172, "Si115–N122–H109": 101, "N122–Si115–O106": 173}, "imaginary_wavenumber_per_cm": 681, "bonded_neighbours_Å": {"O103": "H109 1.22, Zn97 2.02, Zn92 2.03, Zn95 2.08", "O106": "H112 1.02, Si115 1.76, Zn94 2.00", "H109": "O103 1.22, N122 1.28", "Si115": "H116 1.49, H117 1.51, H118 1.56, O106 1.76, N122 1.97", "N122": "H109 1.28, C120 1.48, C123 1.49, Si115 1.97"}, "bader_charges_e": {"O103": -1.26, "O106": -1.45, "H109": 0.56, "Si115": 2.95, "N122": -1.32}, "gap_eV": {"r²SCAN+rVV10": 1.46, "HSE06-D3(BJ)": 2.55}, "dipole_e_Å": -0.22, "other_bonds_since_the_reactants": "Zn102–H118 formed, and Zn91–O105, Zn92–O106, Zn94–O105, Zn96–O108 and Zn102–O106 parted"}, {"state": "the path's end", "is": "a minimum", "energy_eV": -1.2, "lengths_Å": {"H109–N122": 1.09, "Si115–O106": 1.74, "O103–H109": 1.53, "Si115–N122": 2.05}, "bonded_neighbours_Å": {"O103": "Zn92 2.00, Zn97 2.00, Zn95 2.03", "O106": "H112 1.03, Si115 1.74, Zn94 2.01", "H109": "N122 1.09", "Si115": "H116 1.49, H117 1.50, H118 1.55, O106 1.74, N122 2.05", "N122": "H109 1.09, C120 1.49, C123 1.50, Si115 2.05"}, "bader_charges_e": {"O103": -1.25, "O106": -1.46, "H109": 0.51, "Si115": 2.94, "N122": -1.26}, "gap_eV": {"r²SCAN+rVV10": 1.46, "HSE06-D3(BJ)": 2.62}, "dipole_e_Å": -0.07, "other_bonds_since_the_reactants": "Zn102–H118 formed, and Zn91–O105, Zn92–O106, Zn94–O105, Zn96–O108 and Zn102–O106 parted"}, {"state": "the surface after the step", "is": "a minimum", "lengths_Å": {"Si115–O106": 1.61}, "stiff_vibrations_per_cm": [1446, 1911, 2180, 2186, 2480], "bonded_neighbours_Å": {"O103": "Zn97 1.95, Zn92 1.96, Zn95 1.99", "O106": "Si115 1.61, Zn94 1.99", "Si115": "H117 1.49, H116 1.49, H118 1.54, O106 1.61"}, "bader_charges_e": {"O103": -1.22, "O106": -1.54, "Si115": 2.93}, "gap_eV": {"r²SCAN+rVV10": 1.1, "HSE06-D3(BJ)": 2.19}, "band_edges_from_the_vacuum_eV": {"r²SCAN+rVV10": {"highest_filled": -4.62, "lowest_empty": -3.52}, "HSE06-D3(BJ)": {"highest_filled": -5.25, "lowest_empty": -3.07}}, "dipole_e_Å": -0.19, "other_bonds_since_the_reactants": "O105–H112 formed, and Zn91–O105, Zn92–O106, Zn94–O105, Zn102–O106 and O106–H112 parted"}, {"state": "the leaving gas", "is": "a molecule of C₆H₁₅N", "lengths_Å": {"H109–N122": 1.02}, "stiff_vibrations_per_cm": [1307, 1336, 1347, 1493, 2902, 3013, 3470], "bonded_neighbours_Å": {"H109": "N122 1.02", "N122": "H109 1.02, C120 1.46, C123 1.46"}, "bader_charges_e": {"H109": 0.33, "N122": -1.04}, "homo_lumo_gap_eV": {"r²SCAN+rVV10": 5.02, "HSE06-D3(BJ)": 5.45}}]}, "structures": {"about": "Positions in Å of the reacting groups and the atoms that hold them, with the vacuum along +z. The slab is periodic in its plane, so two bonded atoms may be printed a cell apart. The minima and saddles are r²SCAN+rVV10's.", "the path's start": "Zn92 0.80 8.21 15.46; Zn94 0.83 4.84 15.47; Zn95 0.66 11.27 15.58; Zn97 -1.81 9.58 15.33; Zn102 -1.94 6.35 15.30; O103 -0.20 9.60 16.59; O106 0.25 4.97 17.35; H109 -0.46 9.15 17.46; H112 -0.40 4.21 17.46; Si115 -0.40 6.48 18.06; H116 -0.55 5.83 19.40; H117 0.88 7.17 17.62; H118 -1.63 6.40 17.07; C119 -2.90 9.91 18.63; C120 -2.52 8.44 18.44; C121 -3.50 7.53 19.18; N122 -1.09 8.15 18.62; C123 -0.39 8.55 19.86; C124 0.08 10.01 19.88; C125 -1.10 8.21 21.17; H126 -2.89 10.19 19.68; H127 -2.22 10.57 18.09; H128 -3.92 10.06 18.25; H129 -2.69 8.23 17.36; H130 -3.49 7.70 20.26; H131 -3.29 6.48 19.00; H132 -4.52 7.75 18.83; H133 0.54 7.96 19.85; H134 -0.76 10.71 19.99; H135 0.61 10.26 18.96; H136 0.75 10.17 20.72; H137 -1.97 8.84 21.34; H138 -1.41 7.17 21.20; H139 -0.41 8.37 22.01", "the saddle": "Zn92 0.80 8.24 15.47; Zn94 0.83 4.84 15.46; Zn95 0.63 11.24 15.61; Zn97 -1.79 9.59 15.35; Zn102 -1.95 6.36 15.24; O103 -0.20 9.60 16.59; O106 0.23 4.98 17.36; H109 -0.56 9.00 17.59; H112 -0.44 4.22 17.46; Si115 -0.40 6.49 18.01; H116 -0.60 5.95 19.38; H117 0.87 7.19 17.59; H118 -1.64 6.46 17.06; C119 -2.89 10.01 18.61; C120 -2.49 8.54 18.42; C121 -3.42 7.62 19.21; N122 -1.04 8.28 18.53; C123 -0.29 8.70 19.76; C124 0.15 10.17 19.73; C125 -0.96 8.36 21.09; H126 -2.85 10.31 19.66; H127 -2.23 10.67 18.04; H128 -3.91 10.14 18.26; H129 -2.70 8.32 17.36; H130 -3.38 7.82 20.28; H131 -3.18 6.57 19.04; H132 -4.44 7.80 18.88; H133 0.64 8.11 19.71; H134 -0.69 10.84 19.91; H135 0.60 10.42 18.78; H136 0.88 10.33 20.53; H137 -1.82 8.99 21.27; H138 -1.27 7.32 21.13; H139 -0.24 8.54 21.89", "the path's end": "Zn92 0.79 8.27 15.48; Zn94 0.83 4.84 15.46; Zn95 0.63 11.22 15.62; Zn97 -1.76 9.60 15.38; Zn102 -1.96 6.36 15.21; O103 -0.17 9.63 16.59; O106 0.22 4.91 17.38; H109 -0.65 8.85 17.81; H112 -0.46 4.15 17.45; Si115 -0.42 6.39 18.02; H116 -0.69 5.89 19.39; H117 0.83 7.14 17.69; H118 -1.63 6.43 17.07; C119 -2.94 9.97 18.66; C120 -2.55 8.51 18.46; C121 -3.46 7.57 19.23; N122 -1.09 8.24 18.60; C123 -0.35 8.65 19.84; C124 0.09 10.11 19.82; C125 -1.03 8.29 21.15; H126 -2.92 10.26 19.71; H127 -2.26 10.63 18.10; H128 -3.95 10.12 18.29; H129 -2.72 8.29 17.39; H130 -3.44 7.75 20.30; H131 -3.22 6.52 19.05; H132 -4.49 7.75 18.89; H133 0.58 8.05 19.79; H134 -0.75 10.79 20.03; H135 0.51 10.37 18.84; H136 0.85 10.27 20.59; H137 -1.91 8.92 21.33; H138 -1.34 7.24 21.18; H139 -0.33 8.46 21.97"}, "notes_on_the_results": {"doubts": ["By the adsorbed complex, O106–H112 parted too. The equation doesn't show that, and the energies include it.", "One of the potential's lowest adsorbed complexes reacted as DFT relaxed it, by this step or another, so there may be a way with no barrier, or a deeper well before the saddle.", "This path's product lies 0.9 eV above the lowest that was found in r²SCAN+rVV10, so the rise to it is this path's alone, and the step's may be far lower."]}, "run_times": ["search for the step's paths with the learned potential PET-MAD and D3(BJ) (139 atoms): 9,627 s on 16 vCPUs (AMD EPYC).", "first guesses at the step's saddles with the learned potential PET-MAD and D3(BJ) (139 atoms): 690 s on 16 vCPUs (AMD EPYC).", "searches for saddles and their ends with a learned potential, and not DFT, 3 runs (139 atoms): 19 to 759 s each on one shared H100.", "turning groups about their bonds, with no energies: 4 s on 4 vCPUs (AMD EPYC).", "relaxations with a learned potential, and not DFT, 2 runs (117 to 139 atoms): 30 to 47 s each on one shared H100.", "checks of the proposed structures with the learned potential PET-MAD and D3(BJ), 2 runs (139 atoms): 116 to 885 s each on 8 vCPUs (AMD EPYC, Intel Xeon).", "r²SCAN+rVV10 relaxation in our DFT code, with the learned potential PET-MAD choosing the steps, 10 runs (114 to 139 atoms): 40 to 683 s each on 16 vCPUs (AMD EPYC, Intel Xeon).", "r²SCAN+rVV10 single point in our DFT code, with a search for lower electronic states, 13 runs (114 to 139 atoms): 53 to 225 s each on 16 vCPUs (AMD EPYC, Intel Xeon).", "r²SCAN+rVV10 relaxation of a molecule in our DFT code, with the learned potential PET-MAD choosing the steps, 3 runs (22 to 25 atoms): 39 to 54 s each on 8 vCPUs (AMD EPYC).", "r²SCAN+rVV10 single point of a molecule in our DFT code, with a search for lower electronic states, 3 runs (22 to 25 atoms): 47 to 52 s each on 8 vCPUs (AMD EPYC).", "r²SCAN+rVV10 search for saddles and their ends in our DFT code, with the learned potential PET-MAD choosing the steps, 3 runs (139 atoms): 350 to 1,827 s each on 16 vCPUs (AMD EPYC).", "search for the lowest product with the learned potential PET-MAD and D3(BJ) (139 atoms): 504 s on 16 vCPUs (AMD EPYC).", "rev-vdW-DF2 single point in our DFT code, with a search for lower electronic states, 2 runs (114 to 117 atoms): 34 to 60 s each on 16 vCPUs (AMD EPYC).", "RPBE single point in our DFT code, with a search for lower electronic states, 2 runs (114 to 117 atoms): 37 to 75 s each on 16 vCPUs (AMD EPYC, Intel Xeon).", "HSE06-D3(BJ) single point in our DFT code, with a search for lower electronic states (117 atoms): 17 s on one H100.", "ωB97M-V single point in our DFT code, with a search for lower electronic states (117 atoms): 27 s on one H100.", "rev-vdW-DF2 single point of a molecule in our DFT code, with a search for lower electronic states, 2 runs (22 to 25 atoms): 30 to 34 s each on 8 vCPUs (AMD EPYC).", "RPBE single point of a molecule in our DFT code, with a search for lower electronic states, 2 runs (22 to 25 atoms): 18 s each on 8 vCPUs (AMD EPYC).", "HSE06-D3(BJ) single point of a molecule in our DFT code, with a search for lower electronic states (25 atoms): 13 s on one H200.", "HSE06-D3(BJ) single point of a molecule in our DFT code, with a search for lower electronic states (22 atoms): 52 s on 8 vCPUs (AMD EPYC).", "HSE06-D3(BJ) single point in our DFT code, with a search for lower electronic states (114 atoms): 17 s on one H200.", "rev-vdW-DF2 single points on 4 structures in our DFT code, with a search for lower electronic states (139 atoms): 748 s on 16 vCPUs (Intel Xeon).", "RPBE single points on 4 structures in our DFT code, with a search for lower electronic states (139 atoms): 209 s on 16 vCPUs (Intel Xeon).", "HSE06-D3(BJ) single points on 4 structures in our DFT code, with a search for lower electronic states (139 atoms): 68 s on one H100.", "r²SCAN+rVV10 force constants by finite differences in our DFT code, 5 runs (114 to 139 atoms): 415 to 2,381 s each on 16 vCPUs (AMD EPYC, Intel Xeon).", "r²SCAN+rVV10 force constants by finite differences in our DFT code, 2 runs (22 to 25 atoms): 186 to 403 s each on 8 vCPUs (AMD EPYC)."]}